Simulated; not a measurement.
{"formula": "Sc2Cr2O7", "space_group": "C2/m", "property": "Bader charges", "method": {"name": "r²SCAN+U (U = 1 eV on Cr), with Bader's analysis of the density", "program": "our DFT code", "known_error": "In our tests on over 100 crystals, our DFT code's and VASP's mean charges of an element differed by 0.01 e in the median, and by about 0.3 e at most, in perchlorates, where our DFT code's match a calculation with all the electrons."}, "notes": ["Sites are numbered by element in the order of the structure's list, and are given only where an element's atoms differ by 0.05 e or more.", "A Bader charge is not an oxidation state: in a salt it's usually smaller, and in an alloy it also counts how the atoms share the space.", "Our own script averages the atoms' charges, and gives any maximum of the density on a bond between two like atoms of a non-metal or metalloid to those atoms.", "The remaining notes are on the crystal's structure and ground state.", "In our tests on oxides, the gap in r²SCAN with a U missed measured ones by 0.5 eV on average, and was about as often too wide as too narrow.", "r²SCAN+U can choose the wrong magnetic order, or give one to a crystal that really has none."], "values": {"mean_charges_e": {"Sc": 2.14, "Cr": 2.06, "O": -1.2}, "charges_of_unlike_sites_e": {"O1": -1.08, "O2": -1.25, "O3": -1.2}, "mean_basin_volumes_Å3": {"Sc": 8.8, "Cr": 7.6, "O": 15.0}}, "structure": {"cell": {"a": 6.26, "b": 8.903, "c": 5.022, "beta": 100.47}, "sites": [["Sc", "4g", 0, 0.3115, 0], ["Cr", "4i", 0.2535, 0, 0.3944], ["O", "2c", 0, 0, 0.5], ["O", "4i", 0.4302, 0, 0.7264], ["O", "8j", 0.2291, 0.1686, 0.2021]], "relaxed_in": "r²SCAN+U (U = 1 eV on Cr)", "starting_structure": "a calculated one from the Alexandria database"}, "ground_state": {"method": "r²SCAN+U", "program": "our DFT code", "energy_above_hull_meV_per_atom": 71, "magnetic_order": "antiferromagnetic"}, "run_times": {"this_property": ["Our DFT code, r²SCAN+U single point with Bader charges (22 atoms, 160 k-points, spin-polarised): 44 s on 16 vCPUs (AMD EPYC)."]}}